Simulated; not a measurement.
{"formula": "In4GeSb2Po", "space_group": "I-42m", "property": "band gap", "method": {"name": "HSE06, without phonons or spin–orbit coupling, but for the values that name the coupling", "program": "dft", "known_error": "In our tests HSE06 closed several narrow gaps, of up to 0.3 eV, and an optical one of 0.75 eV. A zero can also be false where the real crystal has a lower symmetry."}, "notes": ["The calculation keeps the crystal's symmetry, so it could miss a gap that needs orbitals or charges to order, or atoms to pair.", "The remaining notes are on the crystal's structure and ground state.", "Nearly all the compounds of Po from which the hull is built are copies of like elements' compounds, so a missing competing phase is likelier than usual."], "caution": "The crystal's structure or ground state is in some doubt; see the notes after the results.", "structure": {"cell": {"a": 6.491, "c": 12.977}, "sites": [["In", "8i", 0.2242, 0.2242, 0.1242], ["Ge", "2a", 0, 0, 0], ["Sb", "4d", 0, 0.5, 0.25], ["Po", "2b", 0, 0, 0.5]], "relaxed_in": "r²SCAN+rVV10", "starting_structure": "a guess, made by putting other elements into another crystal's structure, with its cell estimated from like compounds, by learned potentials and a fit to DFT's volumes"}, "values": {"band_gap_eV": 0.0, "band_gap_with_spin_orbit_eV": 0.0}, "ground_state": {"method": "r²SCAN+rVV10", "program": "dft", "energy_above_hull_meV_per_atom": 12, "band_gap_eV": 0.0, "band_gap_with_spin_orbit_eV": 0.0, "magnetic_order": "none"}, "notes_on_the_results": {"notes": ["The bands touch, cross or nearly do, so any gap is under 0.05 eV.", "The band edges aren't followed once the gap has closed, so how far the bands overlap or have crossed is unknown.", "When HSE06 is made self-consistent with spin–orbit coupling, any gap is still under 0.05 eV.", "The remaining notes are on the crystal's structure and ground state.", "The ground state's bands, in r²SCAN+rVV10, touch or overlap only slightly, and that functional can close a real gap."]}, "run_times": {"this_property": ["HSE06 single point with band energies (8 atoms, 75 k-points, bands at 1 k-point): 76 s on 16 vCPUs (Intel Xeon).", "HSE06+SOC single point (8 atoms, 75 k-points): 9.7 min on 16 vCPUs (Intel Xeon).", "Together these used 2.9 vCPU-hours."]}}